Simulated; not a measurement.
{"title": "On bare α-Al₂O₃(0001), one Al atom takes 3 Cl and then 1 CO", "sort": "ligand addition", "process": "A model of a step in thermal atomic layer etching. Materials and reagents are varied systematically, so this pair needn't be a known or workable etch.", "surface": "bare α-Al₂O₃(0001). The reacting atom is one of the top Al atoms, chosen for its low coordination. It starts with 3 O as neighbours.", "notation": "Each energy is that of its equation's right side less the left, so it's negative where energy is released. What isn't in square brackets is a gas.", "series": [{"series": "On oxides, a metal atom takes 3 Cl and then 1 CO", "what_changes": "the surface", "here": "bare α-Al₂O₃(0001)"}, {"series": "On bare α-Al₂O₃(0001), one Al atom takes 3 Cl and then 1 of a neutral base", "what_changes": "the ligand", "here": "CO"}, {"series": "On bare α-Al₂O₃(0001), one Al atom takes 3 Cl and then one CO after another", "what_changes": "their number", "here": 1}], "method": {"slab": "The slab was cut from the bulk crystal, with 4 Al–O₃–Al layers, of which the lowest is held. Its back is bare and relaxed. For this record DFT relaxed all but the 35 held atoms of the slab's 140 (Al₅₆O₈₄), in a periodic cell of 12.58 by 12.58 Å at 120° (1.37 nm²) that is 27.5 Å high.", "dft": "Plane-wave PAW DFT in our DFT code, with a cutoff of 570 eV (around which the plane waves fade out), the Γ point alone, Gaussian smearing of 0.02 eV and a dipole correction. Each gas is one molecule in a box, at the same cutoff. Structures were converged on r²SCAN+rVV10's own forces, to 0.03 eV/Å unless a doubt says otherwise, by our optimiser, in which a learned potential only chooses the next point. Each energy is then a single point with a search for lower electronic states, magnetic ones included. The values in HSE06-D3(BJ), rev-vdW-DF2, RPBE and ωB97M-V are such single points on r²SCAN+rVV10's structures, and not those methods' own minima or saddles. RPBE has no dispersion term, so can put a state that dispersion binds, as it does a large adsorbed molecule, far too high.", "search": "Each changed surface was searched with the potential PET-MAD-S 1.6, learned from r²SCAN without spin, with D3(BJ) added, in 480 to 1056 relaxations from random starts, short hot dynamics, ligands placed anew, hops of anions and hops of protons. Only forms in which every ligand is whole and bonded to the reacting atom, and no other metal atom has moved by over 1.6 Å, were counted. Those counts include a deeper search, from new starts and with more moves of anions, for the surface with 3 Cl on its Al atom and 3 H on its O atoms, the surface with 3 Cl and 1 CO on its Al atom and 3 H on its O atoms and the surface without its Al atom and with 3 H in its place. Some of its starts had the Cl and OH where other ligands' searches had put them. The vacancy was also searched without the limit on moves, which gained 0.1 eV at most. Molecules' shapes and spins were searched with the learned potential OrbMol-v2. DFT relaxed the lowest one or few of each, and its own lowest is given. A lower form may exist.", "crystal": "The bulk crystal is Al₂O₃ in the space group R-3c, relaxed in r²SCAN+rVV10, with a 5×5×5 mesh of k-points."}, "known_errors": ["This sort of step hasn't been checked against measurements on surfaces.", "A search with twice the effort and another seed led DFT to a form of one of the changed surfaces over 0.1 eV lower in 11 of 46 repeated cases (by up to 1.33 eV). Those repeats were made without any deeper search. On halides, slabs with 1.5 to 2.1 times the atoms changed 12 cases' energies by 0.076 eV on average (2.1% of their mean size), and by at most 0.22. VASP, on the same structures and where it found the same total moments, changed 26 cases' energies by 0.035 eV on average (1.3% of their mean size), and by at most 0.18. A finer k-mesh changed 24 cases' energies by 0.007 eV on average (0.2% of their mean size), and by at most 0.08.", "With two or more ligands on the atom, one search alone can miss a far lower form. ", "Molecules and crystals passed our check of the changes between like cases, against measured or tabulated enthalpies, which include the vibrations that these energies lack. r²SCAN+rVV10's mean errors, with their shares of the enthalpies' mean size, were 0.17 eV (5%) for 19 sublimations of halides, 0.10 eV (9%) for 13 gaseous dimers and adducts, 0.31 eV (33%) for 9 gas reactions that each exchange two to four F for Cl (half of it from InF₃ alone) and 0.33 eV (35%) for 4 reactions that form gaseous acetylacetonates. In the first two groups its values mostly lie above the enthalpies. On r²SCAN+rVV10's structures the four shares were 4, 8, 50 and 52% in HSE06-D3(BJ); 11, 10, 39 and 46% in rev-vdW-DF2; 43, 42, 41 and 53% in RPBE; 4, 5, 35 and 24% in ωB97M-V.", "Energies are electronic ones, extrapolated to no smearing, with no zero-point, thermal or entropy terms and no spin–orbit coupling. They hold for this slab and coverage, and the slab's size wasn't varied for this case.", "These are differences between minima. No barrier was calculated, nor any decomposition of the ligands, and each gas is the one written molecule, though some would condense or form larger ones."], "values": [{"quantity": "energy to take up the last ligand", "definition": "[the surface with 3 Cl on its Al atom and 3 H on its O atoms] + CO → [the surface with 3 Cl and 1 CO on its Al atom and 3 H on its O atoms]", "eV": {"r²SCAN+rVV10": 2.21, "HSE06-D3(BJ)": 2.34, "rev-vdW-DF2": 2.0, "RPBE": 1.87, "ωB97M-V": 2.37}, "agreement": "The 4 methods with dispersion agree on the sign, and span 0.37 eV, or 17% of r²SCAN+rVV10's value. RPBE, without dispersion, has the same sign as r²SCAN+rVV10."}, {"quantity": "energy for the atom to leave with its ligands", "definition": "[the surface with 3 Cl and 1 CO on its Al atom and 3 H on its O atoms] → [the surface without its Al atom and with 3 H in its place] + AlCl₃(CO)", "eV": {"r²SCAN+rVV10": 2.82, "HSE06-D3(BJ)": 2.91, "rev-vdW-DF2": 2.7, "RPBE": 1.82, "ωB97M-V": 2.78}, "agreement": "The 4 methods with dispersion agree on the sign, and span 0.21 eV, or 7% of r²SCAN+rVV10's value. RPBE, without dispersion, has the same sign as r²SCAN+rVV10."}, {"quantity": "energy of the whole removal from this site", "definition": "[the starting surface] + 3 HCl + CO → [the surface without its Al atom and with 3 H in its place] + AlCl₃(CO)", "eV": {"r²SCAN+rVV10": -2.0, "HSE06-D3(BJ)": -1.79, "rev-vdW-DF2": -1.75, "RPBE": -1.64, "ωB97M-V": -1.71}, "agreement": "The 4 methods with dispersion agree on the sign, and span 0.29 eV, or 15% of r²SCAN+rVV10's value. RPBE, without dispersion, has the same sign as r²SCAN+rVV10."}, {"quantity": "energy of the whole removal from the bulk crystal", "definition": "[one Al atom's share of the bulk crystal] + 3 HCl + CO → AlCl₃(CO) + 1.5 H₂O", "eV": {"r²SCAN+rVV10": 0.92, "HSE06-D3(BJ)": 0.98, "rev-vdW-DF2": 0.81, "RPBE": 0.06, "ωB97M-V": 1.13}, "agreement": "The 4 methods with dispersion agree on the sign, and span 0.32 eV, or 35% of r²SCAN+rVV10's value. RPBE, without dispersion, has the same sign as r²SCAN+rVV10."}], "notes": ["With 3 Cl, the Al atom has moved 5.6 Å from its site.", "In the search for the surface with 3 Cl and 1 CO on its Al atom and 3 H on its O atoms, the learned potential met a form 2.54 eV below its own lowest, in which a ligand was no longer bonded to the reacting atom, and which DFT didn't calculate (DFT met a form 0.27 eV lower in which a ligand was no longer bonded to the reacting atom). That form was passed over, so the state may be metastable.", "With 3 Cl and 1 CO, 1 of the surface's own O has changed site. That state's energy includes this, on which the methods can differ much.", "With 3 Cl and 1 CO, the Al atom has moved 5.1 Å from its site, and is already partly removed.", "In r²SCAN+rVV10 the last CO's uptake costs energy. Only forms that hold it on this Al atom were counted, so that state may be a forced one, whose energy includes the cost of opening the site, or a lower form was missed. The bonds that tie the atom to the surface fall from 3 to 2."], "states": {"about": "All of these are r²SCAN+rVV10's, unless a key names another method. An atom's number is its place in the cell, and a bonded neighbour is any atom within about 1.3 times the sum of the covalent radii. A slab's gap and edges are those of the whole thin slab at its k-points, surface states and underside included, so they aren't the material's own. Where a molecule has no bound empty level, its LUMO is a state of its box. The dipole is the whole cell's, and is positive where its positive end is on top. Numbers differ from state to state. Positions are those of the reacting atom, its ligands and their bonded neighbours, or of the atoms around a vacancy, with the vacuum along +z.", "each": [{"state": "the starting surface", "formula": "Al₅₆O₈₄", "bonded_neighbours_Å": {"Al139": "O130 1.69, O126 1.69, O118 1.69"}, "bonds_that_tie_it_to_the_surface_Å": {"Al139": [1.69, 1.69, 1.69]}, "bader_charges_e": {"Al139": 2.55}, "gap_eV": {"r²SCAN+rVV10": 5.37, "HSE06-D3(BJ)": 6.18}, "band_edges_from_the_vacuum_eV": {"r²SCAN+rVV10": {"highest_filled": -6.65, "lowest_empty": -1.28}, "HSE06-D3(BJ)": {"highest_filled": -7.37, "lowest_empty": -1.19}}, "dipole_e_Å": 0.01, "positions_Å": "O118 10.56 3.56 12.62; O126 8.71 5.81 12.62; O130 7.69 3.08 12.62; Al139 8.98 4.15 12.76"}, {"state": "the surface with 3 Cl on its Al atom and 3 H on its O atoms", "formula": "Al₅₆H₃O₈₄Cl₃", "other_starts_relaxed_by_dft_lie_higher_by_eV": [0.71, 1.08], "bonded_neighbours_Å": {"Al139": "O129 1.87, O115 1.88, O122 1.88, Cl144 2.38, Cl143 2.39, Cl146 2.40", "H141": "O130 0.97", "H142": "O118 0.96", "H145": "O126 0.96"}, "bonds_that_tie_it_to_the_surface_Å": {"Al139": [1.87, 1.88, 1.88]}, "ligands'_bonds_to_metal_atoms_Å": ["Cl: Cl143–Al138 2.25, Cl143–Al139 2.39", "Cl: Cl144–Al136 2.25, Cl144–Al139 2.38", "Cl: Cl146–Al135 2.25, Cl146–Al139 2.40"], "rise_from_its_starting_place_Å": 1.1, "bader_charges_e": {"Al139": 2.55, "Cl143": -0.84, "Cl144": -0.84, "Cl146": -0.84, "sum over the ligands": -2.52}, "gap_eV": {"r²SCAN+rVV10": 5.41, "HSE06-D3(BJ)": 6.24}, "dipole_e_Å": -0.27}, {"state": "the surface with 3 Cl and 1 CO on its Al atom and 3 H on its O atoms", "formula": "Al₅₆CH₃O₈₅Cl₃", "other_starts_relaxed_by_dft_lie_higher_by_eV": [1.51], "bonded_neighbours_Å": {"Al139": "O130 1.83, O121 2.02, C142 2.21, Cl148 2.23, Cl141 2.39, Cl147 2.62", "H144": "O118 0.97", "H145": "O126 0.96", "H146": "O130 0.96"}, "bonds_that_tie_it_to_the_surface_Å": {"Al139": [1.83, 2.02]}, "ligands'_bonds_to_metal_atoms_Å": ["Cl: Cl141–Al135 2.20, Cl141–Al139 2.39", "CO: C142–Al139 2.21", "Cl: Cl147–Al137 2.26, Cl147–Al139 2.62", "Cl: Cl148–Al139 2.23"], "rise_from_its_starting_place_Å": 2.16, "bader_charges_e": {"Al139": 2.53, "Cl141": -0.83, "C142": 1.09, "Cl147": -0.84, "Cl148": -0.79, "sum over the ligands": -2.54}, "gap_eV": {"r²SCAN+rVV10": 4.45, "HSE06-D3(BJ)": 5.72}, "band_edges_from_the_vacuum_eV": {"r²SCAN+rVV10": {"highest_filled": -7.34, "lowest_empty": -2.89}, "HSE06-D3(BJ)": {"highest_filled": -8.07, "lowest_empty": -2.36}}, "dipole_e_Å": -0.76, "positions_Å": "O118 10.56 3.59 12.66; O121 13.20 4.28 12.97; O126 8.74 5.69 12.60; O130 13.75 2.86 14.88; Al135 12.61 7.28 13.07; Al137 16.99 5.65 13.16; Al139 13.53 4.68 14.92; Cl141 12.91 6.96 15.22; C142 11.35 4.48 15.20; O143 10.28 4.47 15.57; H144 9.72 4.06 12.71; H145 8.89 6.00 13.50; H146 14.01 2.40 15.68; Cl147 16.02 5.40 15.19; Cl148 13.49 4.56 17.14"}, {"state": "CO", "formula": "CO", "bader_charges_e": {"C1": 1.21}}, {"state": "the surface without its Al atom and with 3 H in its place", "formula": "Al₅₅H₃O₈₄", "bonded_neighbours_Å": {"H140": "O130 0.96", "H141": "O126 0.97", "H142": "O118 0.96", "O130": "H140 0.96, Al111 1.80, Al102 1.89", "O118": "H142 0.96, Al107 1.80, Al104 1.89", "O126": "H141 0.97, Al112 1.79, Al105 1.86"}, "gap_eV": {"r²SCAN+rVV10": 5.38, "HSE06-D3(BJ)": 6.21}, "dipole_e_Å": 0.02, "positions_Å": "O118 10.51 3.57 12.57; O126 8.73 5.80 12.60; O130 7.70 3.14 12.57; H140 7.38 3.18 13.48; H141 8.92 4.85 12.69; H142 10.59 3.30 13.48"}, {"state": "AlCl₃(CO)", "formula": "AlCOCl₃", "bonded_neighbours_Å": {"Al1": "Cl3 2.09, Cl4 2.09, Cl2 2.09, C5 2.14"}, "bader_charges_e": {"Al1": 2.48, "Cl2": -0.81, "Cl3": -0.81, "Cl4": -0.81, "C5": 1.08}, "homo_lumo_gap_eV": {"r²SCAN+rVV10": 4.2, "HSE06-D3(BJ)": 5.34}, "positions_Å": "Al1 7.99 8.42 7.65; Cl2 6.34 8.66 6.39; Cl3 8.34 9.88 9.11; Cl4 9.62 7.30 6.95; C5 7.15 6.93 8.94; O6 6.71 6.15 9.60"}, {"state": "HCl", "formula": "HCl", "bonded_neighbours_Å": {"H1": "Cl2 1.28"}, "bader_charges_e": {"H1": 0.29, "Cl2": -0.29}}, {"state": "H₂O", "formula": "H₂O", "bonded_neighbours_Å": {"H1": "O2 0.96"}, "bader_charges_e": {"H1": 0.57, "O2": -1.14}}]}, "run_times": ["r²SCAN+rVV10 relaxation in our DFT code, with the learned potential PET-MAD choosing the steps, 12 runs (140 to 148 atoms): 36 to 692 s each on 16 vCPUs (AMD EPYC, Intel Xeon).", "r²SCAN+rVV10 single point in our DFT code, with a search for lower electronic states, 12 runs (140 to 148 atoms): 47 to 187 s each on 16 vCPUs (AMD EPYC, Intel Xeon, Intel Xeon 6975P-C).", "search for low forms with the learned potential PET-MAD and D3(BJ), 23 runs (142 to 170 atoms): 1,371 to 8,160 s each on 16 vCPUs (AMD EPYC, Intel Xeon).", "search for low forms with the learned potential PET-MAD and D3(BJ) (140 atoms): 2,277 s on 32 vCPUs (Intel Xeon).", "rev-vdW-DF2 single point in our DFT code, with a search for lower electronic states, 5 runs (140 to 148 atoms): 32 to 62 s each on 16 vCPUs (AMD EPYC, AMD EPYC 9R45, Intel Xeon).", "RPBE single point in our DFT code, with a search for lower electronic states, 5 runs (140 to 148 atoms): 20 to 45 s each on 16 vCPUs (AMD EPYC, Intel Xeon).", "HSE06-D3(BJ) single point in our DFT code, with a search for lower electronic states, 3 runs (140 to 142 atoms): 14 to 16 s each on one H200.", "ωB97M-V single point in our DFT code, with a search for lower electronic states, 2 runs (140 to 142 atoms): 20 to 26 s each on one H200.", "HSE06-D3(BJ) single point in our DFT code, with a search for lower electronic states (146 atoms): 258 s on 16 vCPUs (AMD EPYC).", "ωB97M-V single point in our DFT code, with a search for lower electronic states (146 atoms): 1,210 s on 16 vCPUs (Intel Xeon).", "HSE06-D3(BJ) single point in our DFT code, with a search for lower electronic states (148 atoms): 16 s on one H100.", "ωB97M-V single point in our DFT code, with a search for lower electronic states, 2 runs (142 to 148 atoms): 28 to 30 s each on one H100.", "search for a molecule's low forms with the learned potential OrbMol-v2, 4 runs (2 to 6 atoms): 7 to 17 s each on 8 vCPUs (AMD EPYC).", "r²SCAN+rVV10 relaxation of a molecule in our DFT code, with the learned potential OrbMol-v2 choosing the steps, 4 runs (2 to 6 atoms): 11 to 55 s each on 16 vCPUs (AMD EPYC, Intel Xeon).", "r²SCAN+rVV10 single point of a molecule in our DFT code, with a search for lower electronic states, 4 runs (2 to 6 atoms): 32 to 66 s each on 8 vCPUs (AMD EPYC, Intel Xeon).", "rev-vdW-DF2 single point of a molecule in our DFT code, with a search for lower electronic states, 4 runs (2 to 6 atoms): 18 to 28 s each on 8 vCPUs (AMD EPYC).", "RPBE single point of a molecule in our DFT code, with a search for lower electronic states, 4 runs (2 to 6 atoms): 9 to 19 s each on 8 vCPUs (AMD EPYC, Intel Xeon).", "HSE06-D3(BJ) single point of a molecule in our DFT code, with a search for lower electronic states, 4 runs (2 to 6 atoms): 17 to 67 s each on 8 vCPUs (AMD EPYC, Intel Xeon).", "ωB97M-V single point of a molecule in our DFT code, with a search for lower electronic states, 4 runs (2 to 6 atoms): 60 to 155 s each on 8 vCPUs (AMD EPYC, Intel Xeon).", "r²SCAN+rVV10 single point of the bulk crystal in our DFT code, with a search for lower electronic states (10 atoms): 4 s on 16 vCPUs (AMD EPYC).", "rev-vdW-DF2 single point of the bulk crystal in our DFT code, with a search for lower electronic states (10 atoms): 5 s on 16 vCPUs (AMD EPYC).", "RPBE single point of the bulk crystal in our DFT code, with a search for lower electronic states (10 atoms): 4 s on 16 vCPUs (AMD EPYC).", "HSE06-D3(BJ) single point of the bulk crystal in our DFT code, with a search for lower electronic states (10 atoms): 13 s on one H200.", "ωB97M-V single point of the bulk crystal in our DFT code, with a search for lower electronic states (10 atoms): 15 s on one H200."]}